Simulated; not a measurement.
{"formula": "Na3As", "space_group": "P6_3/mmc", "property": "point defect", "of": {"defect": "Pr on Na's site", "site": ["Na", "4f", "1/3", "2/3", 0.5808]}, "method": {"name": "HSE06 supercell at one k-point, with the atoms held where r²SCAN left them after a search in PBEsol, and corrected for its size, with the 4f electrons of Pr held in the core, as many as Pr³⁺ has", "program": "VASP 6.6.1, with our DFT code for the band gap and the permittivities, and pydefect 0.10.1 for the correction", "known_error": "This sort of defect wasn't checked systematically, but donors' levels deeper than 0.1 eV were 0.3 eV from measured ones on average, and anion vacancies' 0.5 eV; any level at which the 4f shell of Pr gains or loses an electron is missing, and so is any charge that needs one."}, "notes": ["Charges from +2 to 0 were calculated, in a supercell of 48 atoms whose images lie 10.1 Å apart. There, at one mean-value k-point, away from Γ, VASP relaxed eleven defect structures with PBEsol, and then, with r²SCAN, the best at each charge that the defect held. A relaxation stops, often at its first step in the second functional, once it is predicted to gain under 4 meV more in the first or 8 meV in the second, and that gain is counted. One that runs out of steps may have up to 50 meV left. The size correction (after Kumagai and Oba) uses a static permittivity of 12.2 to 13.4 by axis. Of two sites it is on the one that is lowest at a charge of +2, by 0.52 eV in PBEsol. Its other charges were started only there, and on another site its levels may differ.", "Only the nearest neighbours are listed, so longer bonds may be left out.", "A shallow level's depth isn't the hybrid's own, since the model takes its mass and permittivity from the study in r²SCAN."], "caution": "Some of these results are doubtful; see the notes after them.", "values": {"host_band_gap_eV": 0.74, "stable_charges": [2, 1, 0], "further_charges_may_be_stable": true, "transition_levels": [{"charges": "+2/+1", "above_valence_band_eV": 0.7, "below_conduction_band_eV": 0.04, "kind": "shallow donor"}, {"charges": "+1/0", "above_valence_band_eV": 0.74, "below_conduction_band_eV": 0.0, "kind": "shallow donor"}]}, "structure": {"cell": {"a": 5.04, "c": 8.976}, "sites": [["Na", "2b", 0, 0, 0.25], ["Na", "4f", "1/3", "2/3", 0.5808], ["As", "2c", "1/3", "2/3", 0.25]], "relaxed_in": "r²SCAN", "starting_structure": "a calculated one from the Materials Project"}, "ground_state": {"method": "r²SCAN", "program": "our DFT code", "energy_above_hull_meV_per_atom": 0, "magnetic_order": "none"}, "notes_on_the_results": {"notes": ["VASP then ran HSE06 on two of the defect's structures and on the perfect cell, with the atoms held. Those are the states that were stable in r²SCAN or might become so, and the hybrid hasn't tested any other charge. The valence-band top is the perfect cell's highest level, moved by r²SCAN's step from its k-point to the true top, and the gap of 0.7 eV is HSE06's by our DFT code.", "As the Fermi level rises through the gap, the defect's charge goes from +2 to +1, then 0. (+2/+1) is shallow: no deeper state of its electron was found, and a hydrogen-like model with a calculated band mass of 0.12 free-electron masses binds it by roughly 0.04 eV. (+1/0) is shallow: no deeper state of its electron was found, and a hydrogen-like model with a calculated band mass of 0.12 free-electron masses binds it by under 0.01 eV. No negative state was found to be stable in the gap.", "Counting from the valence-band top, the study from r²SCAN's energies, in the same gap, has (+2/+1) shallow, about 0.04 eV from the conduction-band bottom by a hydrogen-like model; (+1/0) shallow, under 0.01 eV from the conduction-band bottom by a hydrogen-like model.", "At a charge of +2, it has 4 As at 2.94 to 3.04 Å and 6 Na at 3.22 to 3.58 Å, where Na had 4 As at 2.97 to 3.28 Å and 7 Na at 3.04 to 3.28 Å (of which 1 Na is now 3.60 Å away).", "The 4f electrons of Pr are held in the core, so any band edge, level or trapping that they would bring is left out. No run was made at a negative charge, since the search stops where PBEsol shows no level of the defect's own for more electrons, so such a state isn't ruled out.", "The remaining notes are on the crystal's structure and ground state.", "At its size, the gap in r²SCAN is typically 20 to 40% too narrow, by our tests, and can be under half the real one."]}, "run_times": {"this_property": ["Our DFT code, r²SCAN single point (8 atoms, 75 k-points): 5 s on 4 vCPUs (Intel Xeon).", "Our DFT code, HSE06 single point with band energies (8 atoms, 81 k-points, bands at 1 k-point): 29 s on 16 vCPUs (Intel Xeon).", "Our DFT code, r²SCAN single point with band energies (8 atoms, 144 k-points, bands at 4 k-points): 8 s on 4 vCPUs (Intel Xeon).", "Our DFT code, r²SCAN DFPT Γ-point phonons, permittivity and Born charges with their ground state (8 atoms, 320 k-points, further k-points of its own for the field's response): 54 s on 16 vCPUs (Intel Xeon).", "pydefect, finite-size charge corrections, 9 runs: 2 s each on 4 vCPUs (AMD EPYC), summing to 18 s.", "Its runs, timed or not, include those on the perfect crystal, and the semilocal search for the defect's structures."]}}